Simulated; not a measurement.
{"property": "adsorption energy", "adsorbate": "B2H6", "adsorbate_name": "diborane", "adsorbate_formula": "H6B2", "surface": "bare bixbyite Y₂O₃(111)", "series": ["Adsorption of B2H6 on bare oxides, changing the oxide", "Adsorption of B2H6 on bixbyite Y₂O₃(111), changing how the surface is ended"], "definition": "The energy of the slab with one adsorbate, less those of the relaxed clean slab and the free adsorbate, so that a negative one means binding. It has no zero-point, thermal or spin–orbit term.", "method": "Plane-wave PAW DFT, with a dipole correction and Gaussian smearing of 0.01 eV, extrapolated to none. r²SCAN+rVV10 relaxed the slabs at a cutoff of 570 eV with the Γ point. rev-vdW-DF2, RPBE-D3, HSE06-D3 and ωB97M-V are self-consistent single points on those structures, at 510 eV (570 for ωB97M-V). D3 is the dftd3 library's, with zero damping for RPBE and Becke–Johnson damping for HSE06. The free adsorbate is in a box, at Γ. The DFT code's cutoffs are the middle of a smooth edge, and its single points have its search for lower electronic states. The slab's runs have no spin, and that with the adsorbate was tested for a magnetic state.", "slab": "The slab was cut from the bulk crystal, with 3 trilayers, of which the lowest is held. Its back is bare and relaxed. Its cell has 72 O and 48 Y, and one adsorbate on one side, which is 0.52 per nm².", "search": "The learned potential PET-MAD with D3 proposed poses from 80 starts and 48 further moves, and a second search proposed other sites for a product. DFT took a few steps in 13 trials, and went on to relax 7. The search was for the whole molecule, and didn't look for its reactions, whose products may lie much lower. Starts were put in contact, so a barrier may lie between the gas and a structure here.", "known_errors": "Against 25 measured energies of small molecules on bare MgO, TiO₂ and ZnO, r²SCAN+rVV10 passed our check. It missed them by 0.12 eV on average (20% of their mean), always binding too strongly, and changes between like cases by 0.08 eV (23%). The other methods' errors in the energies were 9% in rev-vdW-DF2, 17% in RPBE-D3, 24% in HSE06-D3 and 19% in ωB97M-V. None of those adsorbates had B, so this case counts as unchecked. In 76 adsorptions of molecules on silicon and, less often, its oxide and nitride, mostly weak ones, the mean differences from our values corrected to CCSD(T) were 8% (0.05 eV) for r²SCAN+rVV10, 10% for rev-vdW-DF2, 12% for ωB97M-V, 15% for RPBE-D3 and 17% for HSE06-D3. In 70 random cases, two searches that were at least as thorough as this one differed by over 0.05 eV in five (by up to 1.2 eV, or about 50%), and in a sixth only one of them found a minimum with the molecule whole. So a lower structure is missed in a few per cent or more. In 25 cases, 1.3 to 2 times the area moved the energy by 0.02 eV on average (1%), and 0.19 at most. In 27 cases on nine crystalline faces, a slab half as thick again moved it by 0.01 eV on average (1%) and 0.08 at most, but on rutile TiO₂(110) the thickness moved it by up to 0.3 eV (12%).", "adsorption_energy_eV": {"r²SCAN+rVV10": -0.67, "rev-vdW-DF2": -0.59, "RPBE-D3": -0.58, "HSE06-D3": -0.71, "ωB97M-V": -0.66}, "agreement": "The 5 functionals agree on the sign. They span 0.13 eV, or 19% of r²SCAN+rVV10's value.", "lower_product_from_another_start": {"about": "So in r²SCAN+rVV10 the whole adsorbate is at best metastable. The barrier to this wasn't calculated and may be high, and other products may lie lower.", "binding": "It is split into BH4 (bonded to the surface's Y) and BH2 (bonded to the surface's O). Within the adsorbate 2 B–H bonds opened.", "energy_from_the_same_zero_eV": {"r²SCAN+rVV10": -2.82, "rev-vdW-DF2": -2.56, "RPBE-D3": -2.36, "HSE06-D3": -2.92, "ωB97M-V": -3.03}}, "log10_of_the_desorption_rate_per_s": {"about": "Only an estimate, which takes the binding energy for the barrier. Its prefactor of 1e15 per second is assumed, and could be off by two or three powers of ten. Each 0.1 eV of error in the energy is about another, and r²SCAN+rVV10 mostly binds too strongly, so the true rate is probably higher, and may lie outside the range. A reaction may come first.", "150 °C": {"r²SCAN+rVV10": 7, "range_over_the_functionals": [7, 8]}, "300 °C": {"r²SCAN+rVV10": 9, "range_over_the_functionals": [9, 10]}}, "in_r²SCAN+rVV10": {"geometry": {"about": "A bond here is a distance within 0.4 Å of the sum of two covalent radii, or 0.3 Å with H.", "binding": "1 of its H is bonded to 1 Y of the surface.", "bonds_to_the_surface": {"adsorbate H (which had bonds to 1 B) to surface Y (which had bonds to 5 O)": {"ang": [2.48], "bond_index_ICOBI": [0.06]}}, "height_of_its_lowest_B_over_the_outermost_O_ang": 1.92, "its_most_changed_bonds_free_and_adsorbed_ang": {"B–H": [[1.313, 1.341], [1.188, 1.203], [1.188, 1.202], [1.313, 1.304]]}, "largest_move_in_the_slab_but_for_H_ang": {"Y": 0.05}, "shortest_distance_to_its_periodic_images_ang": 11.93}, "parts_of_the_energy_eV": {"straining_the_slab": 0.03, "straining_the_adsorbate": 0.04, "joining_the_two_in_those_shapes": -0.74}, "rVV10's_term_within_the_whole_eV": -0.21, "bader_charges_e": {"net_on_the_adsorbate's_atoms": -0.06, "at_its_closest_bonds_before_and_after": {"adsorbate H (which had bonds to 1 B)": [-0.61, -0.67], "surface Y (which had bonds to 5 O)": [2.18, 2.18]}}, "dipole_of_the_free_adsorbate_debye": 0.0, "shift_of_the_vacuum_level_on_adsorption_eV": -0.08, "structure": {"about": "In Å, from the slab's nearest atom, with z along the outward normal.", "cell_ang": [[14.966, 0.0, 0.0], [-7.483, 12.961, 0.0], [0.0, 0.0, 29.0]], "adsorbate": ["B -1.95 2.51 2.82", "H -1.55 3.38 2.09", "H -2.07 1.36 2.21", "H -2.92 2.69 3.48", "B -0.98 1.07 2.89", "H -1.19 0.17 3.63", "H -0.96 2.20 3.61", "H 0.02 1.10 2.22"], "nearest_atoms_of_the_slab": ["Y 0.00 0.00 0.00", "O -1.87 -0.76 0.91", "Y -2.18 3.44 -0.34", "O -3.90 2.30 0.45", "Y -3.51 0.23 -0.19", "O -0.20 4.46 -0.50", "O -1.53 1.39 -0.92", "O 1.95 -0.93 0.56", "O 1.53 1.52 -0.76", "O -3.85 4.99 -0.47"]}}, "orbital_levels_from_the_vacuum_eV": {"about": "A thin slab's edges differ from a thick crystal's, and may be those of either face. An empty level within 1.2 eV of the vacuum is left out.", "r²SCAN+rVV10": {"clean_slab_over_the_whole_zone": {"highest_filled": -5.7, "lowest_empty": -2.19}, "free_adsorbate": {"highest_filled": -8.14, "lowest_empty": -1.6}, "with_the_adsorbate_on_the_mesh": {"highest_filled": -5.63, "lowest_empty": -2.08, "shares_of_those_on_the_adsorbate": [0.0, 0.02]}}, "HSE06": {"clean_slab_over_the_whole_zone": {"highest_filled": -6.37, "lowest_empty": -1.99}, "free_adsorbate": {"highest_filled": -8.85, "lowest_empty": -1.37}, "with_the_adsorbate_on_the_mesh": {"highest_filled": -6.29, "lowest_empty": -1.87, "shares_of_those_on_the_adsorbate": [0.0, 0.02]}}}, "runs_below": "They are those on the slab with its adsorbate, and any that ran out of memory. The references' had like inputs, and are left out with their warnings. The first steps were stopped after six on purpose, which the DFT code can call a failure.", "run_times": ["search for poses with the learned potential PET-MAD-S 1.6.0 and D3 (128 atoms): 1,230 s on 16 vCPUs (AMD EPYC).", "r²SCAN+rVV10 first steps from several poses in the DFT code, 4 runs (128 atoms): 238 to 1,457 s each on 8 vCPUs (AMD EPYC, Intel Xeon).", "r²SCAN+rVV10 relaxation, 6 runs (128 atoms): 109 to 949 s each on 8 vCPUs (AMD EPYC, Intel Xeon).", "relaxations with a learned potential, and not DFT (128 atoms): 26 s on one shared H100.", "r²SCAN+rVV10 single point, 2 runs (128 atoms): 156 to 227 s each on 16 vCPUs (AMD EPYC).", "rev-vdW-DF2 and RPBE single points, 2 runs (128 atoms): 51 to 55 s each on 8 vCPUs (AMD EPYC).", "HSE06 single point, 2 runs (128 atoms): 780 to 1,795 s each on 8 vCPUs (AMD EPYC, Intel Xeon).", "run in the DFT code that needed more memory, 2 runs: 292 to 806 s each on 8 vCPUs (AMD EPYC, Intel Xeon).", "ωB97M-V single point, 2 runs (128 atoms): 1,771 to 2,947 s each on 16 vCPUs (Intel Xeon)."]}